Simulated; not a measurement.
{"series": "Loss of X from SiF2X2 as a radical, in the gas", "what_changes": "the ligand X", "about": "These values are gathered from the members' own records, and the series may have further members that aren't given here. A pair of members is compared in the methods that have both. The methods disagree on it if two put it in opposite orders, each by more than any stated margin, and it's otherwise too close to tell if one is within that margin. Signs are counted likewise. A percentage is null where the mean size is within the margin. Agreement between methods doesn't show that they're right.", "quantities": [{"quantity": "the reaction's enthalpy at 298 K, in kJ/mol", "methods_and_checks": ["Single points, in Gaussian bases, on PBE0-D3(BJ) structures, with shared vibrational and spin–orbit terms. CCSD(T) is in a triple-zeta basis, with MP2's correction to quadruple zeta. A member may never have been made. The check that follows covers only the members that are marked as within it. On 36 measured main-group bond enthalpies (nearly all to H, halogens or alkyls, and none of them to Ga or In), ωB97M-V is off by a mean of 10 kJ/mol (3.1%), and passes the marks that were set beforehand."], "members": [{"member": "SiH2F2 (X = H)", "note": "It's within the check.", "ωB97M-V": 403.8, "PBE0-D3(BJ)": 380.8, "r²SCAN-D4": 382.0, "ωB97M(2)": 403.5, "CCSD(T)": 405.6}, {"member": "SiMe2F2 (X = Me)", "note": "It's within the check.", "ωB97M-V": 417.3, "PBE0-D3(BJ)": 396.1, "r²SCAN-D4": 380.7, "ωB97M(2)": 415.1, "CCSD(T)": 408.9}, {"member": "SiF2Cl2 (X = Cl)", "note": "It's within the check.", "ωB97M-V": 486.7, "PBE0-D3(BJ)": 468.2, "r²SCAN-D4": 468.6, "ωB97M(2)": 480.6, "CCSD(T)": 477.7}, {"member": "SiF2(OH)2 (X = OH, hydroxo)", "ωB97M-V": 579.8, "PBE0-D3(BJ)": 553.6, "r²SCAN-D4": 552.9, "ωB97M(2)": 577.5, "CCSD(T)": 581.2}], "agreement": {"margin": 4.0, "all methods": {"on_each_member's_sign": {"agree": 4, "disagree": 0}, "on_each_pair's_order": {"agree": 5, "disagree": 0, "too_close_to_tell": 1}}, "PBE0-D3(BJ) against ωB97M-V": {"on_each_member's_sign": {"agree": 4, "disagree": 0}, "on_each_pair's_order": {"agree": 6, "disagree": 0}, "mean_difference": -22.2, "mean_absolute_difference_as_percent_of_the_mean_size": 4.7, "mean_absolute_difference_in_changes_between_members_as_percent_of_their_mean_size": 4.2}, "r²SCAN-D4 against ωB97M-V": {"on_each_member's_sign": {"agree": 4, "disagree": 0}, "on_each_pair's_order": {"agree": 5, "disagree": 0, "too_close_to_tell": 1}, "mean_difference": -25.8, "mean_absolute_difference_as_percent_of_the_mean_size": 5.5, "mean_absolute_difference_in_changes_between_members_as_percent_of_their_mean_size": 10.1}, "ωB97M(2) against ωB97M-V": {"on_each_member's_sign": {"agree": 4, "disagree": 0}, "on_each_pair's_order": {"agree": 6, "disagree": 0}, "mean_difference": -2.72, "mean_absolute_difference_as_percent_of_the_mean_size": 0.6, "mean_absolute_difference_in_changes_between_members_as_percent_of_their_mean_size": 2.9}, "CCSD(T) against ωB97M-V": {"on_each_member's_sign": {"agree": 4, "disagree": 0}, "on_each_pair's_order": {"agree": 5, "disagree": 0, "too_close_to_tell": 1}, "mean_difference": -3.55, "mean_absolute_difference_as_percent_of_the_mean_size": 1.1, "mean_absolute_difference_in_changes_between_members_as_percent_of_their_mean_size": 7.1}}}, {"quantity": "the length of the bond that breaks, in Å", "methods_and_checks": ["Relaxed in PBE0-D3(BJ), in the DFT code. On 33 measured gas-phase bond lengths, PBE0-D3(BJ) is off by a mean of 0.009 Å (0.5%), and passes the marks that were set beforehand."], "members": [{"member": "SiH2F2 (X = H)", "PBE0-D3(BJ)": 1.473}, {"member": "SiMe2F2 (X = Me)", "PBE0-D3(BJ)": 1.844}, {"member": "SiF2Cl2 (X = Cl)", "PBE0-D3(BJ)": 2.007}, {"member": "SiF2(OH)2 (X = OH, hydroxo)", "PBE0-D3(BJ)": 1.616}]}]}